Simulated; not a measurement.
{"formula": "C28H24Cu2N6O12", "space_group": "P-1", "property": "Bader charges", "method": {"name": "r²SCAN+rVV10, with Bader's analysis of the density", "program": "our DFT code", "known_error": "In our tests on over 100 crystals, our DFT code's and VASP's mean charges of an element differed by 0.01 e in the median, and by about 0.3 e at most, in perchlorates, where our DFT code's match a calculation with all the electrons."}, "notes": ["Sites are numbered by element in the order of the structure's list, and are given only where an element's atoms differ by 0.05 e or more.", "A Bader charge is not an oxidation state: in a salt it's usually smaller, and in an alloy it also counts how the atoms share the space.", "Our own script averages the atoms' charges, and gives any maximum of the density on a bond between two like atoms of a non-metal or metalloid to those atoms.", "The remaining notes are on the crystal's structure and ground state.", "Without a U, the gap in r²SCAN+rVV10 of a compound with moments on an open d shell can be several times too narrow.", "r²SCAN+rVV10 can choose the wrong magnetic order, or give one to a crystal that really has none."], "caution": "The crystal's structure or ground state is in some doubt; see the notes after the results.", "structure": {"cell": {"a": 6.66, "b": 10.282, "c": 10.766, "alpha": 69.32, "beta": 80.74, "gamma": 76.44}, "sites": [["N", "2i", 0.0272, 0.1984, 0.2392], ["N", "2i", 0.2304, 0.5832, 0.1889], ["N", "2i", 0.4231, 0.3295, 0.3262], ["H", "2i", 0.0043, 0.076, 0.8942], ["H", "2i", 0.0035, 0.8779, 0.3473], ["H", "2i", 0.0756, 0.6923, 0.5747], ["H", "2i", 0.1351, 0.7308, 0.0104], ["H", "2i", 0.1805, 0.57, 0.9085], ["H", "2i", 0.237, 0.4496, 0.7054], ["H", "2i", 0.3201, 0.4145, 0.9196], ["H", "2i", 0.361, 0.0098, 0.8945], ["H", "2i", 0.3755, 0.9506, 0.4239], ["H", "2i", 0.3756, 0.983, 0.136], ["H", "2i", 0.4048, 0.8643, 0.6707], ["H", "2i", 0.4423, 0.2084, 0.7083], ["Cu", "2i", 0.3526, 0.4123, 0.1372], ["C", "2i", 0.0611, 0.82, 0.17], ["C", "2i", 0.0649, 0.7942, 0.3042], ["C", "2i", 0.1418, 0.7112, 0.1155], ["C", "2i", 0.1508, 0.6574, 0.3847], ["C", "2i", 0.1511, 0.6154, 0.5259], ["C", "2i", 0.2373, 0.5566, 0.3207], ["C", "2i", 0.2396, 0.4817, 0.5979], ["C", "2i", 0.3351, 0.4183, 0.3954], ["C", "2i", 0.3373, 0.3796, 0.5342], ["C", "2i", 0.4349, 0.1852, 0.0242], ["C", "2i", 0.4385, 0.2415, 0.6011], ["C", "2i", 0.4643, 0.8462, 0.4715], ["C", "2i", 0.4761, 0.7986, 0.6097], ["C", "2i", 0.4934, 0.026, 0.0583], ["O", "2i", 0.0141, 0.3333, 0.1887], ["O", "2i", 0.0318, 0.8652, 0.823], ["O", "2i", 0.0979, 0.1353, 0.3491], ["O", "2i", 0.307, 0.5025, 0.9454], ["O", "2i", 0.3653, 0.2615, 0.9149], ["O", "2i", 0.4615, 0.2298, 0.1158]], "relaxed_in": "r²SCAN+rVV10", "starting_structure": "a measured one from the Crystallography Open Database"}, "values": {"mean_charges_e": {"N": -0.59, "H": 0.19, "Cu": 1.22, "C": 0.27, "O": -0.92}, "charges_of_unlike_sites_e": {"N1": 0.88, "N2": -1.33, "N3": -1.32, "H1": 0.08, "H2": 0.12, "H3": 0.13, "H4": 0.16, "H5": 0.65, "H6": 0.09, "H7": 0.65, "H8": 0.04, "H9": 0.12, "H10": 0.05, "H11": 0.13, "H12": 0.12, "C1": -0.01, "C2": -0.03, "C3": 0.55, "C4": 0.01, "C5": -0.03, "C6": 0.51, "C7": -0.03, "C8": 0.52, "C9": 0.01, "C10": 1.7, "C11": -0.03, "C12": -0.02, "C13": 0.57, "C14": 0.01, "O1": -0.65, "O2": -0.56, "O3": -0.55, "O4": -1.26, "O5": -1.27, "O6": -1.23}, "mean_basin_volumes_Å3": {"N": 10.4, "H": 5.2, "Cu": 9.9, "C": 9.3, "O": 16.1}}, "ground_state": {"method": "r²SCAN+rVV10", "program": "our DFT code", "energy_above_hull_meV_per_atom": 300, "magnetic_order": "antiferromagnetic", "kind_of_order_is_decided_in_this_method": false}, "notes_on_the_results": {"notes": ["The remaining notes are on the crystal's structure and ground state.", "Its volume ends 5% smaller than in the measured structure from which it began. The calculation leaves out thermal and zero-point expansion.", "The magnetic order is undecided, since the lowest states are too close to rank with confidence.", "The gap depends on the order: in r²SCAN+rVV10 and on the same k-points, another state, with a net moment of 1.0 μB per formula unit, has a gap that is 0.07 eV narrower."]}, "run_times": {"this_property": ["Our DFT code, r²SCAN+rVV10 single point with Bader charges (72 atoms, 72 k-points, spin-polarised): 2.8 min on 16 vCPUs (AMD EPYC)."]}}